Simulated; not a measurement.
{"material": "amorphous SiO₂/largely crystalline HfO₂ with an oxide layer of 75% Ac and 25% Eu", "family": "dipole layers between amorphous silica and largely crystalline hafnia", "design": {"dopant": "Eu", "codopant": "Ac", "share": 75}, "added_cations_1e14_per_cm2": {"Ac": 5.44, "Eu": 1.81}, "method": "Learned potentials made this structure. NEP89 quenched the two films, and PET-MAD relaxed them, and then, with every mass set to 25 u, melted the middle of the stack at 5000 K, held it at 3200 K for 4.5 ps, cooled it to 1400 K in 9 ps and then to 100 K, and relaxed it. r²SCAN in VASP at 420 eV (PAW, Γ point, dipole correction) then relaxed it for up to 12 steps, towards 0.12 eV/Å. Atoms tagged 0 stayed where the potentials put them, and those tagged 2 moved as one body. A threshold shift is the vacuum step of a blank, which is the same stack with a layer of HfO₂, less this stack's. The learned potential is poor for open 4f shells, so it melted Y in place of Eu, and only the DFT relaxation tells the two apart. There Eu is trivalent, with its 4f electrons held in the core, so their levels are left out of the gap. Our DFT code has no PAW file of Eu, Gd or Yb with 4f in the core, so VASP calculated these cells. The undoped ones are our DFT code's.", "check_against_measurements": "This method missed its check: for six elements, differences between mean shifts were 0.32 V off, where 0.25 was allowed and predicting no change gives 0.44. That supports a large change's direction, and not its size. The other quantities are unchecked. No measured shift was compared for Ac. No measured shift was compared for Eu.", "limits": "There is no silicon channel, gate metal or fixed charge, and the layer was put at the interface by hand. The potentials have no explicit long-range electrostatics. PET-MAD's energies favour large dipoles more than r²SCAN's do, so it probably exaggerates differences between layers. The slab's free faces can set its gap. The melt's height is fixed by an assumed volume for each oxide, which the added thickness mostly repeats.", "note": "This is one small glass. Its step scatters from glass to glass by 0.6 to 1.2 V, depending on the layer, so only the mean of many is a prediction. A state's shares are of its weight inside VASP's PAW spheres, and another division would give other shares.", "zero_of_the_shifts": "The blank only adds HfO₂ to HfO₂, which should shift nothing, yet its vacuum step lies 0.26 ± 0.05 V from that of the stack with no layer, for an unknown cause. So the zero of these shifts is unsure by about that much, and those from the blank were mostly more negative than the measured ones.", "threshold_shift_of_all_cells_V": {"mean": -0.591, "standard_error": 0.068, "cells": 127, "mean_from_the_stack_with_no_layer": -0.326}, "r2SCAN": {"vacuum_step_hafnia_less_silica_eV": -1.845, "slab_gap_eV": 3.59, "highest_filled_state_shares": {"O": 0.93, "Si": 0.01, "Hf": 0.0, "Ac": 0.06, "Eu": 0.0}, "lowest_empty_state_shares": {"O": 0.16, "Si": 0.0, "Hf": 0.83, "Ac": 0.01, "Eu": 0.0}, "threshold_shift_V": 0.838, "largest_force_left_eV_per_angstrom": 0.222, "dopants": {"Ac": {"effective_coordination_number": 6.23, "oxygen_bond_angstrom": 2.56, "share_of_its_oxygens_on_Si": 0.43, "share_of_its_oxygens_on_Hf": 0.76}, "Eu": {"effective_coordination_number": 5.22, "oxygen_bond_angstrom": 2.314, "share_of_its_oxygens_on_Si": 0.45, "share_of_its_oxygens_on_Hf": 0.64}}, "Si_O_Si_bridges": 41, "oxygens_on_one_Si": 14, "O_O_bonds": 0}, "structure_from_the_learned_potentials": {"cell_angstrom": [10.5, 10.5, 29.0], "elements": "O Si O Si O O O O O O Si O Si O O O O Si O Si O O O Si O O Si O O O O Si Si Si O O Si O Si O O O O O O O Si Si Si O Si O Si Si O Si O O O O Si O Si Si O O O O O O Si O O Hf O O Hf Hf Hf Hf O Hf O O Hf O Hf Hf Hf Hf O Hf O O O Hf O O Hf Hf O O O O O O O O O O O Hf Hf O O O O O Hf O Hf Hf O Hf Hf O O O Hf O O O O O O O Hf O O O O O O O O O Ac Ac O O O Eu O O Ac O O O O Ac O Ac Eu Ac", "tags": "01110011101001001010010001100110000011100011000111010000011110111111101121121222211212222111122112211222212212121121222121121112222112111112121111111111111111111111", "positions_angstrom": [[3.092, 1.121, 7.369], [0.079, 8.013, 11.628], [5.354, 5.548, 9.603], [6.1, 9.587, 10.589], [2.183, 6.984, 5.578], [3.866, 6.94, 7.618], [1.558, 2.041, 9.543], [10.347, 7.962, 9.988], [2.974, 3.461, 11.089], [9.058, 6.115, 8.287], [3.182, 9.898, 10.365], [5.565, 9.463, 7.21], [1.804, 0.98, 8.334], [1.274, 6.935, 11.968], [3.583, 2.873, 5.555], [0.832, 9.074, 6.216], [8.463, 0.978, 9.583], [8.568, 6.41, 6.776], [2.12, 10.091, 9.176], [7.041, 9.083, 7.772], [3.903, 4.361, 7.852], [10.368, 5.429, 10.285], [1.005, 6.893, 7.889], [4.42, 4.039, 6.338], [9.868, 6.897, 5.887], [3.094, 8.472, 11.122], [3.861, 4.392, 12.088], [9.535, 0.22, 5.208], [8.294, 2.97, 7.837], [0.6, 9.509, 12.015], [4.695, 9.959, 9.868], [8.001, 0.454, 5.741], [0.483, 0.132, 5.943], [3.167, 1.306, 5.764], [6.786, 10.088, 5.003], [8.024, 4.979, 6.154], [2.705, 6.908, 11.239], [7.718, 5.243, 11.002], [9.258, 4.624, 11.206], [7.524, 7.674, 7.018], [7.779, 2.079, 5.562], [0.487, 0.898, 7.389], [7.032, 8.973, 9.392], [8.807, 2.239, 16.113], [7.997, 10.326, 7.27], [5.934, 3.531, 6.544], [3.774, 6.914, 5.974], [8.157, 2.5, 9.365], [2.043, 2.118, 11.096], [2.976, 0.708, 11.419], [7.532, 3.424, 6.486], [5.994, 8.494, 11.796], [3.947, 5.738, 8.725], [5.308, 9.598, 5.613], [4.627, 8.132, 5.262], [0.841, 7.464, 6.365], [4.285, 0.281, 5.196], [6.686, 3.142, 9.789], [6.583, 0.431, 11.335], [9.25, 7.718, 12.429], [6.114, 8.725, 13.433], [4.343, 5.45, 5.51], [10.378, 6.587, 9.099], [6.332, 4.564, 10.477], [9.185, 3.15, 10.498], [3.672, 5.994, 12.161], [0.943, 1.979, 12.268], [2.792, 6.134, 9.804], [3.535, 3.79, 13.505], [1.712, 0.873, 5.131], [5.496, 2.305, 16.585], [9.571, 4.448, 12.797], [3.778, 3.133, 21.991], [8.721, 6.403, 19.725], [3.96, 2.526, 17.196], [8.978, 8.379, 23.945], [0.726, 8.332, 16.594], [10.275, 3.128, 23.573], [2.364, 8.38, 22.472], [5.027, 3.128, 23.575], [6.498, 10.128, 22.183], [8.256, 4.021, 17.099], [0.697, 9.704, 18.168], [9.027, 6.628, 21.987], [4.155, 9.935, 15.994], [8.978, 1.381, 23.945], [10.275, 6.628, 23.573], [10.276, 10.127, 23.574], [7.612, 1.378, 22.47], [3.155, 3.148, 15.29], [2.035, 8.482, 20.405], [10.131, 3.224, 19.962], [5.906, 0.778, 16.136], [9.027, 10.127, 21.988], [3.729, 8.381, 23.948], [5.575, 6.937, 20.198], [2.428, 1.052, 20.245], [3.728, 4.885, 23.949], [2.362, 4.882, 22.474], [1.394, 6.552, 19.885], [7.186, 5.234, 15.944], [0.919, 4.879, 23.995], [3.728, 1.382, 23.948], [8.978, 4.88, 23.946], [1.25, 6.63, 22.184], [3.558, 10.485, 17.857], [9.028, 3.129, 21.987], [6.172, 8.378, 23.993], [9.693, 4.5, 15.576], [6.5, 3.128, 22.184], [4.973, 8.345, 16.561], [5.026, 10.128, 23.574], [0.378, 9.758, 20.13], [7.356, 7.889, 20.216], [6.171, 1.378, 23.996], [4.693, 8.557, 19.851], [1.249, 3.129, 22.186], [1.25, 10.13, 22.185], [7.613, 4.878, 22.47], [7.188, 5.152, 20.404], [2.362, 1.38, 22.474], [0.888, 5.069, 16.662], [10.353, 5.262, 20.292], [7.612, 8.379, 22.47], [4.101, 10.429, 19.817], [10.355, 1.214, 19.81], [10.08, 7.941, 19.894], [3.778, 10.13, 21.99], [5.026, 6.628, 23.573], [6.498, 6.628, 22.183], [3.778, 6.631, 21.989], [9.072, 5.794, 17.861], [8.526, 3.313, 19.025], [0.92, 8.379, 23.997], [1.176, 2.949, 15.49], [5.482, 1.253, 19.969], [9.796, 2.836, 14.353], [6.436, 3.067, 17.619], [10.279, 0.762, 14.4], [0.92, 1.378, 23.997], [7.355, 9.788, 13.742], [6.171, 4.877, 23.995], [0.696, 3.656, 18.232], [1.364, 6.734, 17.9], [6.353, 7.327, 14.176], [5.441, 4.081, 11.795], [5.097, 3.519, 19.719], [9.058, 0.469, 11.721], [3.326, 1.169, 14.732], [5.206, 5.833, 18.633], [2.832, 4.936, 16.206], [1.684, 0.105, 13.63], [2.103, 9.38, 15.566], [5.342, 3.134, 15.193], [5.681, 1.579, 13.223], [4.809, 9.612, 13.922], [9.411, 8.81, 15.98], [0.583, 6.695, 15.45], [2.591, 5.067, 20.371], [1.552, 1.419, 17.752], [8.112, 2.011, 13.479], [5.079, 6.126, 16.147], [8.381, 0.154, 15.46], [8.753, 6.595, 14.469]]}, "structure_after_r2SCAN": {"cell_angstrom": [10.5, 10.5, 29.0], "elements": "O Si O Si O O O O O O Si O Si O O O O Si O Si O O O Si O O Si O O O O Si Si Si O O Si O Si O O O O O O O Si Si Si O Si O Si Si O Si O O O O Si O Si Si O O O O O O Si O O Hf O O Hf Hf Hf Hf O Hf O O Hf O Hf Hf Hf Hf O Hf O O O Hf O O Hf Hf O O O O O O O O O O O Hf Hf O O O O O Hf O Hf Hf O Hf Hf O O O Hf O O O O O O O Hf O O O O O O O O O Ac Ac O O O Eu O O Ac O O O O Ac O Ac Eu Ac", "tags": "01110011101001001010010001100110000011100011000111010000011110111111101121121222211212222111122112211222212212121121222121121112222112111112121111111111111111111111", "positions_angstrom": [[3.092, 1.121, 7.369], [0.119, 8.125, 11.553], [5.384, 5.6, 9.55], [6.082, 9.63, 10.554], [2.183, 6.984, 5.578], [3.866, 6.94, 7.618], [1.56, 2.078, 9.496], [10.346, 7.973, 9.934], [3.008, 3.557, 10.922], [9.058, 6.115, 8.287], [3.181, 9.93, 10.364], [5.565, 9.463, 7.21], [1.804, 0.98, 8.334], [1.252, 6.997, 11.934], [3.583, 2.873, 5.555], [0.832, 9.074, 6.216], [8.433, 0.975, 9.586], [8.568, 6.41, 6.776], [2.107, 10.099, 9.177], [7.041, 9.083, 7.772], [3.903, 4.361, 7.852], [10.423, 5.422, 10.249], [1.005, 6.893, 7.889], [4.42, 4.039, 6.338], [9.868, 6.897, 5.887], [3.124, 8.51, 11.152], [3.882, 4.405, 12.004], [9.535, 0.22, 5.208], [8.294, 2.97, 7.837], [0.721, 9.604, 11.863], [4.679, 9.971, 9.817], [8.001, 0.454, 5.741], [0.483, 0.132, 5.943], [3.167, 1.306, 5.764], [6.786, 10.088, 5.003], [8.024, 4.979, 6.154], [2.71, 6.945, 11.253], [7.772, 5.294, 10.926], [9.292, 4.634, 11.153], [7.524, 7.674, 7.018], [7.779, 2.079, 5.562], [0.487, 0.898, 7.389], [7.02, 8.98, 9.382], [8.962, 2.359, 16.08], [7.997, 10.326, 7.27], [5.934, 3.531, 6.544], [3.774, 6.914, 5.974], [8.149, 2.5, 9.366], [2.077, 2.209, 11.033], [3.015, 0.797, 11.359], [7.532, 3.424, 6.486], [5.985, 8.534, 11.756], [3.947, 5.738, 8.725], [5.308, 9.598, 5.613], [4.627, 8.132, 5.262], [0.841, 7.464, 6.365], [4.285, 0.281, 5.196], [6.694, 3.193, 9.758], [6.546, 0.477, 11.304], [9.262, 8.018, 12.372], [6.099, 8.812, 13.379], [4.343, 5.45, 5.51], [10.385, 6.586, 9.086], [6.372, 4.63, 10.426], [9.196, 3.159, 10.471], [3.616, 5.989, 12.204], [1.008, 2.112, 12.236], [2.82, 6.172, 9.816], [3.585, 3.574, 13.316], [1.712, 0.873, 5.131], [5.561, 2.477, 16.496], [9.607, 4.504, 12.742], [3.989, 3.214, 21.865], [8.967, 6.525, 19.629], [4.05, 2.725, 17.147], [9.189, 8.46, 23.819], [0.83, 8.387, 16.517], [10.486, 3.209, 23.447], [2.575, 8.462, 22.346], [5.238, 3.21, 23.449], [6.71, 10.21, 22.057], [8.396, 4.128, 17.023], [0.845, 9.774, 18.064], [9.238, 6.709, 21.862], [4.25, 10.04, 15.91], [9.189, 1.462, 23.819], [10.486, 6.709, 23.447], [10.487, 10.208, 23.448], [7.823, 1.46, 22.344], [3.251, 3.318, 15.202], [2.285, 8.567, 20.291], [10.317, 3.319, 19.806], [5.949, 0.959, 15.988], [9.238, 10.208, 21.862], [3.94, 8.462, 23.823], [5.796, 7.05, 20.106], [2.511, 1.028, 20.162], [3.94, 4.966, 23.823], [2.574, 4.963, 22.348], [1.597, 6.654, 19.768], [7.318, 5.387, 15.958], [1.13, 4.96, 23.87], [3.94, 1.463, 23.822], [9.19, 4.961, 23.82], [1.461, 6.712, 22.058], [3.652, 10.601, 17.753], [9.24, 3.21, 21.861], [6.383, 8.459, 23.867], [9.766, 4.605, 15.477], [6.711, 3.209, 22.058], [5.226, 8.559, 16.509], [5.237, 10.209, 23.448], [0.62, 9.909, 20.011], [7.591, 7.996, 20.14], [6.382, 1.459, 23.87], [4.946, 8.666, 19.728], [1.461, 3.21, 22.06], [1.461, 10.212, 22.059], [7.824, 4.96, 22.344], [7.432, 5.276, 20.307], [2.573, 1.461, 22.348], [0.974, 5.162, 16.517], [10.56, 5.349, 20.179], [7.823, 8.46, 22.344], [4.213, 10.481, 19.676], [10.492, 1.309, 19.668], [10.33, 8.038, 19.831], [3.989, 10.211, 21.864], [5.237, 6.709, 23.448], [6.71, 6.709, 22.057], [3.99, 6.712, 21.863], [9.32, 5.886, 17.773], [8.681, 3.424, 18.938], [1.132, 8.46, 23.871], [1.266, 3.154, 15.378], [5.569, 1.311, 19.832], [9.882, 2.921, 14.275], [6.584, 3.163, 17.502], [10.396, 0.859, 14.387], [1.132, 1.459, 23.871], [7.328, 9.88, 13.711], [6.382, 4.958, 23.869], [0.858, 3.732, 18.101], [1.522, 6.812, 17.796], [6.352, 7.409, 14.113], [5.479, 4.19, 11.749], [5.284, 3.611, 19.606], [9.053, 0.428, 11.747], [3.339, 1.289, 14.863], [5.379, 5.947, 18.583], [2.918, 5.126, 15.984], [1.807, 0.178, 13.554], [2.222, 9.414, 15.524], [5.398, 3.356, 15.127], [5.743, 1.68, 13.22], [4.777, 9.709, 13.84], [9.528, 8.888, 15.912], [0.668, 6.785, 15.352], [2.771, 5.153, 20.275], [1.626, 1.473, 17.467], [8.192, 2.05, 13.498], [5.181, 6.292, 16.107], [8.407, 0.261, 15.46], [8.809, 6.708, 14.401]]}, "run_times": ["melt and quench of 2 cells with the learned potential PET-MAD, 64 runs (164 atoms): 3,180 to 7,196 s each on 4 vCPUs (AMD EPYC).", "r²SCAN relaxation in VASP, 128 runs (164 atoms): 1,221 to 12,076 s each on 16 vCPUs (AMD EPYC, Intel Xeon).", "HSE06 single point in VASP, 4 runs (164 atoms): 1,514 to 2,201 s each on 16 vCPUs (AMD EPYC)."]}